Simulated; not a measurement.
{"material": "amorphous SiO₂/largely crystalline HfO₂ with an oxide layer of 75% Y and 25% W", "family": "dipole layers between amorphous silica and largely crystalline hafnia", "design": {"dopant": "Y", "codopant": "W", "share": 25}, "added_cations_1e14_per_cm2": {"W": 1.81, "Y": 5.44}, "method": "Learned potentials made this structure. NEP89 quenched the two films, and PET-MAD relaxed them, and then, with every mass set to 25 u, melted the middle of the stack at 5000 K, held it at 3200 K for 4.5 ps, cooled it to 1400 K in 9 ps and then to 100 K, and relaxed it. r²SCAN at 500 eV (PAW, Γ point, dipole correction) then relaxed it for up to 12 steps, towards 0.12 eV/Å. Atoms tagged 0 stayed where the potentials put them, and those tagged 2 moved as one body. The undoped stacks' and crystalline oxides' values were calculated beforehand in the DFT code, with the same PAW files. A threshold shift is the vacuum step of a blank, which is the same stack with a layer of HfO₂, less this stack's.", "check_against_measurements": "This method missed its check: for six elements, differences between mean shifts were 0.32 V off, where 0.25 was allowed and predicting no change gives 0.44. That supports a large change's direction, and not its size. The other quantities are unchecked. No measured shift was compared for W. Measured with Y alone, in other stacks: −0.14 V for 0.1 nm of its oxide, and −0.22 V for 0.7 nm (Zheng et al., IEEE Transactions on Electron Devices, 2022).", "limits": "There is no silicon channel, gate metal or fixed charge, and the layer was put at the interface by hand. The potentials have no explicit long-range electrostatics. PET-MAD's energies favour large dipoles more than r²SCAN's do, so it probably exaggerates differences between layers. The slab's free faces can set its gap. The melt's height is fixed by an assumed volume for each oxide, which the added thickness mostly repeats.", "note": "This is one small glass. Its step scatters from glass to glass by 0.6 to 1.2 V, depending on the layer, so only the mean of many is a prediction. A state's shares are as the DFT code divides it among the atoms, and another division would give other shares.", "zero_of_the_shifts": "The blank only adds HfO₂ to HfO₂, which should shift nothing, yet its vacuum step lies 0.26 ± 0.05 V from that of the stack with no layer, for an unknown cause. So the zero of these shifts is unsure by about that much, and those from the blank were mostly more negative than the measured ones.", "threshold_shift_of_all_cells_V": {"mean": -0.401, "standard_error": 0.072, "cells": 128, "mean_from_the_stack_with_no_layer": -0.137}, "r2SCAN": {"vacuum_step_hafnia_less_silica_eV": -0.628, "slab_gap_eV": 3.748, "highest_filled_state_shares": {"O": 0.93, "Si": 0.0, "Hf": 0.04, "W": 0.0, "Y": 0.02}, "lowest_empty_state_shares": {"O": 0.41, "Si": 0.0, "Hf": 0.03, "W": 0.52, "Y": 0.05}, "threshold_shift_V": -0.96, "largest_force_left_eV_per_angstrom": 0.079, "dopants": {"W": {"effective_coordination_number": 4.3, "oxygen_bond_angstrom": 1.823, "share_of_its_oxygens_on_Si": 0.0, "share_of_its_oxygens_on_Hf": 0.44}, "Y": {"effective_coordination_number": 5.62, "oxygen_bond_angstrom": 2.257, "share_of_its_oxygens_on_Si": 0.26, "share_of_its_oxygens_on_Hf": 0.59}}, "Si_O_Si_bridges": 44, "oxygens_on_one_Si": 8, "O_O_bonds": 0}, "structure_from_the_learned_potentials": {"cell_angstrom": [10.5, 10.5, 30.0], "elements": "O Si O O Si O O O O O O O Si Si O O Si Si O O Si O O O O O O Si Si O Si Si O Si Si Si O Si O O O Si Si O O O O O Si Si O O Si Si O O O O O O Si O O O O Si O O O O Si O O O O Hf O O Hf O O O O O O O Hf O O O O O O Hf O O O O Hf O O O Hf Hf O O Hf Hf O O O O O O O O Hf O Hf O Hf Hf O Hf O Hf O Hf O Hf Hf O Hf O O Hf O Hf Hf O O Hf O Hf O W O Y O O O Y Y O O O Y Y O O O Y O O O O W", "tags": "11101010001001110000010010011111101100010101111100010010000101001011001012222211221111222121212211221211112221111112122212222121211121212221121111111111111111111111111", "positions_angstrom": [[2.161, 6.512, 9.404], [1.537, 8.145, 12.233], [10.298, 2.099, 11.19], [10.174, 3.996, 5.418], [6.051, 1.977, 11.943], [6.128, 1.006, 5.896], [5.689, 1.453, 10.43], [4.032, 7.667, 8.52], [0.287, 7.834, 7.734], [8.171, 8.088, 8.084], [5.509, 0.857, 13.011], [9.475, 1.37, 5.81], [5.433, 10.312, 6.79], [2.886, 4.994, 9.522], [9.711, 8.538, 10.074], [8.9, 10.392, 11.744], [9.619, 8.668, 8.484], [2.504, 10.096, 7.052], [2.319, 4.42, 5.797], [2.261, 8.677, 6.25], [0.765, 8.012, 6.19], [6.784, 6.949, 10.088], [1.303, 0.606, 6.679], [10.314, 9.224, 5.579], [7.929, 7.907, 12.116], [5.412, 8.695, 6.473], [7.575, 3.194, 5.72], [1.861, 5.272, 13.24], [4.017, 8.849, 16.693], [4.121, 5.168, 10.575], [6.481, 7.27, 11.634], [8.809, 1.392, 11.132], [10.022, 4.344, 10.094], [4.936, 7.294, 7.215], [4.699, 4.854, 12.067], [0.572, 3.56, 11.035], [6.409, 2.52, 8.023], [6.594, 1.3, 9.084], [6.242, 6.45, 7.662], [1.953, 3.797, 10.183], [8.523, 5.543, 8.642], [9.167, 8.81, 11.592], [10.264, 0.127, 6.463], [8.136, 1.274, 9.643], [0.89, 4.129, 12.53], [9.819, 2.645, 19.034], [5.94, 5.887, 12.342], [5.34, 8.348, 11.913], [9.132, 2.937, 6.127], [0.816, 5.0, 6.05], [6.099, 10.469, 8.273], [2.144, 9.018, 13.452], [6.217, 2.586, 6.397], [9.75, 4.507, 8.516], [1.774, 6.568, 12.27], [9.269, 3.171, 7.731], [0.504, 5.069, 7.648], [4.152, 6.164, 6.339], [0.719, 6.55, 5.486], [2.381, 8.645, 10.876], [3.755, 4.588, 6.57], [0.275, 7.645, 17.01], [2.544, 9.824, 8.644], [3.454, 4.271, 8.133], [10.46, 8.39, 12.439], [7.463, 6.754, 8.655], [5.293, 3.364, 12.169], [7.682, 2.155, 12.046], [3.888, 0.28, 6.65], [4.923, 3.544, 6.071], [2.7, 8.146, 9.318], [9.679, 10.195, 7.926], [1.148, 6.377, 19.769], [2.907, 2.465, 22.562], [0.181, 2.457, 22.756], [4.311, 7.706, 23.052], [2.939, 0.708, 24.513], [8.191, 0.709, 24.513], [5.483, 4.305, 19.109], [6.315, 9.006, 19.572], [0.175, 5.953, 22.761], [8.185, 4.208, 24.527], [6.906, 4.062, 20.57], [6.352, 2.875, 14.985], [2.627, 8.13, 16.273], [6.892, 2.673, 18.489], [9.558, 4.204, 23.052], [2.935, 4.205, 24.522], [0.5, 0.702, 24.571], [6.48, 6.195, 19.252], [2.898, 5.951, 22.565], [4.894, 7.521, 17.019], [8.148, 5.951, 22.566], [6.738, 7.682, 17.791], [8.158, 2.467, 22.566], [0.182, 9.452, 22.753], [5.912, 4.498, 17.094], [0.16, 0.009, 17.41], [1.649, 2.456, 24.144], [8.188, 7.704, 24.517], [7.888, 1.43, 16.381], [5.746, 7.711, 24.582], [7.979, 9.629, 20.396], [0.197, 0.816, 19.232], [3.47, 4.905, 13.162], [7.897, 6.94, 16.45], [4.311, 4.208, 23.051], [6.9, 2.459, 24.149], [5.428, 9.456, 22.76], [4.217, 4.205, 20.918], [1.021, 9.209, 19.618], [1.722, 4.005, 20.417], [9.068, 7.706, 20.855], [9.396, 4.289, 20.928], [9.487, 0.712, 20.991], [0.496, 7.705, 24.577], [8.109, 2.341, 20.313], [5.751, 0.708, 24.574], [9.563, 7.702, 23.049], [5.744, 4.208, 24.58], [8.045, 5.798, 20.488], [4.317, 0.709, 23.048], [2.936, 7.704, 24.519], [6.895, 5.957, 24.152], [5.432, 2.46, 22.759], [0.21, 4.433, 19.172], [5.424, 5.959, 22.766], [2.873, 9.557, 20.375], [2.906, 9.455, 22.564], [2.918, 5.836, 20.439], [10.376, 7.706, 18.933], [3.729, 5.452, 18.66], [1.648, 9.452, 24.144], [1.883, 2.002, 18.427], [8.158, 9.455, 22.564], [2.934, 2.4, 20.414], [0.494, 4.203, 24.578], [9.568, 0.704, 23.046], [6.898, 9.456, 24.146], [4.155, 0.596, 20.762], [6.829, 0.869, 20.716], [1.644, 5.952, 24.148], [8.485, 0.534, 18.886], [8.685, 10.133, 16.968], [1.365, 5.629, 14.73], [3.164, 2.025, 17.033], [9.389, 9.618, 15.223], [0.983, 9.47, 15.618], [6.646, 9.681, 16.956], [4.521, 9.593, 15.26], [0.859, 4.919, 17.369], [5.658, 0.536, 18.82], [4.183, 9.593, 13.048], [2.331, 0.94, 15.901], [8.61, 4.093, 16.236], [1.681, 0.835, 20.654], [9.769, 5.957, 16.103], [2.706, 5.87, 16.68], [3.132, 3.603, 16.302], [4.91, 1.456, 16.732], [9.238, 5.854, 18.818], [6.197, 0.619, 15.186], [8.616, 8.626, 18.504], [3.782, 9.771, 18.105], [4.251, 2.548, 18.845], [3.664, 7.73, 20.818], [7.122, 3.22, 16.547]]}, "structure_after_r2SCAN": {"cell_angstrom": [10.5, 10.5, 30.0], "elements": "O Si O O Si O O O O O O O Si Si O O Si Si O O Si O O O O O O Si Si O Si Si O Si Si Si O Si O O O Si Si O O O O O Si Si O O Si Si O O O O O O Si O O O O Si O O O O Si O O O O Hf O O Hf O O O O O O O Hf O O O O O O Hf O O O O Hf O O O Hf Hf O O Hf Hf O O O O O O O O Hf O Hf O Hf Hf O Hf O Hf O Hf O Hf Hf O Hf O O Hf O Hf Hf O O Hf O Hf O W O Y O O O Y Y O O O Y Y O O O Y O O O O W", "tags": "11101010001001110000010010011111101100010101111100010010000101001011001012222211221111222121212211221211112221111112122212222121211121212221121111111111111111111111111", "positions_angstrom": [[2.161, 6.514, 9.355], [1.726, 8.118, 12.186], [10.412, 2.073, 11.069], [10.174, 3.996, 5.418], [6.226, 2.091, 11.908], [6.128, 1.006, 5.896], [5.743, 1.511, 10.442], [4.032, 7.667, 8.52], [0.287, 7.834, 7.734], [8.171, 8.088, 8.084], [5.748, 1.006, 13.014], [9.475, 1.37, 5.81], [5.433, 10.312, 6.79], [2.925, 5.031, 9.505], [9.767, 8.541, 10.062], [9.001, 10.408, 11.735], [9.619, 8.668, 8.484], [2.504, 10.096, 7.052], [2.319, 4.42, 5.797], [2.261, 8.677, 6.25], [0.765, 8.012, 6.19], [6.849, 6.993, 10.101], [1.303, 0.606, 6.679], [10.314, 9.224, 5.579], [8.102, 7.91, 12.138], [5.412, 8.695, 6.473], [7.575, 3.194, 5.72], [2.018, 5.242, 13.134], [4.783, 8.75, 16.527], [4.213, 5.244, 10.492], [6.608, 7.404, 11.636], [8.917, 1.38, 11.039], [10.07, 4.353, 10.086], [4.936, 7.294, 7.215], [4.836, 4.951, 11.967], [0.643, 3.56, 10.998], [6.409, 2.52, 8.023], [6.594, 1.3, 9.084], [6.242, 6.45, 7.662], [2.024, 3.825, 10.171], [8.523, 5.543, 8.642], [9.33, 8.826, 11.604], [10.264, 0.127, 6.463], [8.16, 1.218, 9.593], [0.991, 4.103, 12.499], [10.703, 2.584, 18.822], [5.95, 6.082, 12.348], [5.586, 8.606, 11.848], [9.132, 2.937, 6.127], [0.816, 5.0, 6.05], [6.099, 10.469, 8.273], [2.477, 8.906, 13.377], [6.217, 2.586, 6.397], [9.75, 4.507, 8.516], [1.86, 6.526, 12.157], [9.269, 3.171, 7.731], [0.504, 5.069, 7.648], [4.152, 6.164, 6.339], [0.719, 6.55, 5.486], [2.477, 8.637, 10.82], [3.755, 4.588, 6.57], [1.051, 7.599, 16.876], [2.544, 9.824, 8.644], [3.454, 4.271, 8.133], [10.673, 8.466, 12.387], [7.463, 6.754, 8.655], [5.565, 3.529, 12.058], [7.856, 2.223, 11.937], [3.888, 0.28, 6.65], [4.923, 3.544, 6.071], [2.702, 8.15, 9.285], [9.679, 10.195, 7.926], [2.031, 6.322, 19.548], [3.856, 2.414, 22.309], [1.13, 2.405, 22.504], [5.26, 7.655, 22.799], [3.888, 0.657, 24.26], [9.139, 0.657, 24.26], [6.36, 4.243, 18.846], [7.124, 8.98, 19.404], [1.124, 5.902, 22.508], [9.134, 4.156, 24.274], [7.807, 4.001, 20.311], [7.131, 2.762, 14.692], [3.412, 8.02, 16.077], [7.734, 2.636, 18.226], [10.506, 4.152, 22.799], [3.884, 4.154, 24.269], [1.449, 0.65, 24.318], [7.332, 6.134, 19.048], [3.847, 5.9, 22.312], [5.68, 7.449, 16.848], [9.097, 5.9, 22.314], [7.5, 7.662, 17.636], [9.106, 2.416, 22.313], [1.13, 9.4, 22.5], [6.722, 4.432, 16.815], [0.935, -0.02, 17.21], [2.597, 2.405, 23.891], [9.136, 7.653, 24.264], [8.628, 1.336, 16.131], [6.695, 7.66, 24.329], [8.814, 9.592, 20.185], [1.09, 0.77, 19.015], [3.609, 4.861, 13.038], [8.616, 6.932, 16.275], [5.26, 4.156, 22.798], [7.848, 2.408, 23.896], [6.376, 9.404, 22.507], [5.142, 4.16, 20.651], [1.929, 9.163, 19.374], [2.64, 3.947, 20.207], [9.967, 7.643, 20.622], [10.298, 4.249, 20.696], [10.39, 0.639, 20.738], [1.445, 7.653, 24.324], [8.987, 2.286, 20.074], [6.7, 0.656, 24.321], [10.512, 7.651, 22.796], [6.692, 4.156, 24.328], [8.922, 5.727, 20.251], [5.265, 0.658, 22.795], [3.884, 7.653, 24.266], [7.844, 5.905, 23.899], [6.381, 2.409, 22.506], [1.112, 4.362, 18.997], [6.373, 5.908, 22.513], [3.798, 9.504, 20.105], [3.854, 9.403, 22.311], [3.822, 5.79, 20.184], [11.225, 7.672, 18.804], [4.576, 5.376, 18.39], [2.596, 9.4, 23.891], [2.751, 1.932, 18.166], [9.106, 9.403, 22.312], [3.844, 2.339, 20.17], [1.442, 4.152, 24.325], [10.516, 0.652, 22.794], [7.846, 9.405, 23.893], [5.067, 0.559, 20.501], [7.702, 0.839, 20.522], [2.592, 5.9, 23.895], [9.27, 0.515, 18.682], [9.444, 10.089, 16.8], [1.715, 5.65, 14.641], [3.99, 1.946, 16.747], [10.106, 9.542, 15.061], [1.678, 9.329, 15.531], [7.408, 9.636, 16.783], [5.271, 9.507, 15.109], [1.72, 4.808, 17.193], [6.534, 0.514, 18.586], [4.45, 9.751, 13.111], [3.169, 0.828, 15.628], [9.387, 3.969, 15.916], [2.59, 0.784, 20.414], [10.449, 5.883, 16.093], [3.479, 5.76, 16.456], [3.921, 3.516, 15.994], [5.736, 1.378, 16.473], [10.112, 5.778, 18.575], [6.987, 0.474, 14.915], [9.431, 8.58, 18.333], [4.583, 9.694, 17.92], [5.102, 2.501, 18.558], [4.566, 7.674, 20.555], [7.89, 3.128, 16.252]]}, "run_times": ["melt and quench of 2 cells with the learned potential PET-MAD, 64 runs (167 atoms): 2,083 to 6,681 s each on 4 vCPUs (AMD EPYC, Intel Xeon).", "r²SCAN relaxation, 128 runs (167 atoms): 107 to 625 s each on 16 vCPUs (AMD EPYC, Intel Xeon).", "HSE06 single point, 4 runs (167 atoms): 434 to 575 s each on 16 vCPUs (AMD EPYC)."]}